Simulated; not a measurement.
{"formula": "TiCrAg", "space_group": "P4/nmm", "property": "electric field gradients and quadrupole couplings", "method": {"name": "r²SCAN", "program": "dft", "known_error": "In our tests on 74 crystals, none a known magnet or with a U, 83 quadrupole couplings lay typically 10% from the measured ones, but small ones can be far off, and in four salts with nearly degenerate d orbitals Fe's Mössbauer splittings were mostly 1.6 to 3 times too large."}, "notes": ["The gradients are for atoms at rest. Vzz is the tensor's principal value of largest size. A coupling is the size of eQVzz/h, for the isotope's tabulated quadrupole moment Q (Stone, IAEA, INDC(NDS)-0833, 2021).", "The gradients are those of the magnetic state, whose order, uneven filling of the orbitals or slight distortion can give a site a gradient or an asymmetry that the structure's symmetry forbids. Where it makes a site's atoms differ, the largest is given. An NQR line leaves out the hyperfine field of that order, which would split it.", "The remaining notes are on the crystal's structure and ground state.", "r²SCAN puts the magnetic metals Cr, Fe and Co too low in energy beside many of their compounds, so one that has been made can seem unstable, most of all where that element is among its competing phases.", "r²SCAN can give a metal moments that are too large, or that the real one lacks, and can choose the wrong order."], "caution": "Some of these results are doubtful; see the notes after them.", "values": {"sites": {"Ti": {"Vzz_1e21_V_per_m2": 0.41, "asymmetry": 0.0, "Vzz_axis": "along c", "isotope": "49Ti", "quadrupole_coupling_size_MHz": 2.45, "highest_NQR_line_MHz": 0.525}, "Cr": {"Vzz_1e21_V_per_m2": 0.54, "asymmetry": 0.0, "isotope": "53Cr", "quadrupole_coupling_size_MHz": 1.95, "highest_NQR_line_MHz": 0.976}, "Ag": {"Vzz_1e21_V_per_m2": -1.17, "asymmetry": 0.0}}}, "structure": {"origin_choice": 2, "cell": {"a": 2.924, "c": 11.03}, "sites": [["Ti", "2c", 0.25, 0.25, 0.2195], ["Cr", "2c", 0.25, 0.25, 0.9361], ["Ag", "2c", 0.25, 0.25, 0.5929]], "relaxed_in": "r²SCAN", "starting_structure": "a calculated one from the Alexandria database"}, "ground_state": {"method": "r²SCAN", "program": "dft", "energy_above_hull_meV_per_atom": 46, "magnetic_order": "antiferromagnetic"}, "notes_on_the_results": {"notes": ["At Cr and Ag, a coarser mesh of k-points may change the gradient by up to a quarter, or by 0.04 × 10²¹ V/m² where it is small."]}, "run_times": {"this_property": ["r²SCAN single point with electric field gradients, 2 runs (6 atoms, spin-polarised): 38 s (1,800 k-points) and 88 s (4,000 k-points) on 16 vCPUs (AMD EPYC)."]}}